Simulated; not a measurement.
{"formula": "Mg3HgSe4", "space_group": "P-43m", "property": "point defect", "of": {"defect": "F on Se's site"}, "method": {"name": "r²SCAN+rVV10 supercell at one k-point, searched from several starting structures in PBEsol, corrected for its size, and set against HSE06's band edges", "program": "VASP 6.6.1, with our DFT code for the band edges and the permittivity, and pydefect 0.10.1 for the correction"}, "notes": ["Charges from +1 to −1 were calculated, in a supercell of 48 atoms whose images lie 10.4 Å apart. There, at one mean-value k-point, away from Γ, VASP relaxed 13 defect structures with PBEsol, and then, with r²SCAN+rVV10, the best at each charge that the defect held. A relaxation stops, often at its first step in the second functional, once it is predicted to gain under 4 meV more in the first or 8 meV in the second, and that gain is counted. One that runs out of steps may have up to 50 meV left. The size correction (after Kumagai and Oba) uses a static permittivity of 9.2.", "F₂ is taken as no richer than at 1000 K and 1 bar, and all else is at 0 K.", "Only the nearest neighbours are listed, so longer bonds may be left out.", "The remaining notes are on the crystal's structure and ground state.", "The gap in r²SCAN+rVV10 is typically 20 to 30% too narrow, by our tests.", "With spin–orbit coupling a gap in r²SCAN+rVV10 is usually too narrow, so it needn't be nearer the real one than the gap without."], "caution": "Some of these results are doubtful; see the notes after them.", "structure": {"cell": {"a": 5.979}, "sites": [["Mg", "3c", 0, 0.5, 0.5], ["Hg", "1a", 0, 0, 0], ["Se", "4e", 0.2575, 0.2575, 0.2575]], "relaxed_in": "r²SCAN+rVV10", "starting_structure": "a calculated one, made by putting other elements into a structure from the Materials Project or the Crystallography Open Database and relaxing it with the learned potential PET-OMat"}, "values": {"host_band_gap_eV": 2.33, "stable_charges": [1, -1], "transition_levels": [{"charges": "+1/-1", "above_valence_band_eV": 1.75, "below_conduction_band_eV": 0.58}], "formation_energy_with_fermi_level_at_valence_band_top_eV": {"+1": 0.22, "0": 2.37, "-1": 3.73}, "formation_energy_with_fermi_level_in_mid_gap_eV": 1.39, "growth_for_these_energies": {"favours_the_defect": "most", "chemical_potentials_from_elements_at_0_K_eV": {"F": -4.59, "Se": -0.51}, "in_equilibrium_with": ["the phases into which the crystal would decompose, in its place", "elemental Hg", "solid HgSe from the Materials Project", "solid MgSe from the Materials Project", "solid MgF₂ from the Materials Project"]}, "capture_of_a_carrier": {"charge_before": -1, "captures": "hole", "zero_phonon_line_eV": 1.36, "relaxation_energy_eV": 0.73, "mean_phonon_energy_meV": 18, "huang_rhys_factor": null, "classical_barrier_to_nonradiative_capture_eV": 0.13, "emission_peak_if_radiative_eV": 0.63, "emission_width_at_300_K_eV": 0.47}}, "ground_state": {"method": "r²SCAN+rVV10", "program": "our DFT code", "energy_above_hull_meV_per_atom": 31, "magnetic_order": "none"}, "notes_on_the_results": {"notes": ["Aligned by the mean electrostatic potential, HSE06's valence-band top lies 0.31 eV below r²SCAN+rVV10's, and its conduction-band bottom 0.19 eV above r²SCAN+rVV10's, whose gap is 1.83 eV with the supercell's settings. These values leave out spin–orbit coupling, which narrows the ground state's gap by 0.12 eV. Unless it is said below, a deep level stays put while those edges move, so its depth changes by that edge's shift.", "The level (+1/−1) takes more than one electron at once (negative U), and there the charge 0 lies 0.40 eV higher.", "At a charge of +1, it has 2 Mg at 1.92 Å, where Se had 3 Mg at 2.56 Å and 1 Hg at 2.67 Å (of which 1 Mg is now 3.75 Å away and 1 Hg is now 3.76 Å away), and lies 0.8 Å off the site. At a charge of −1, it has 2 Mg at 1.89 Å, where Se had 3 Mg at 2.56 Å and 1 Hg at 2.67 Å (of which 1 Mg is now 3.72 Å away and 1 Hg is now 3.02 Å away), and lies 1.5 Å off the site, and one Hg atom has moved 1.3 Å towards the defect's site.", "These energies put the crystal 31 meV per atom above its competing phases of other formulas, so it is taken as level with them, which narrows the chemical potentials' range or fixes them.", "At a charge of −1 the defect can capture a hole from the valence-band top, which frees 1.36 eV. The atoms then move, by 18.6 amu^½ Å in mass-weighted distance, and give 0.73 eV to phonons, so the emission peaks at 0.63 eV. Of that relaxation, 0.11 eV is the correction for the cell's size, mostly for the ions' polarisation beyond it. The motion and its forces are only those within the cell. By the forces that set off that motion, the phonons' mean energy is 18 meV, and so the Huang–Rhys factor is 40. That makes the band 0.27 eV wide at half its height in the cold, and 0.47 eV at 300 K. The two states' parabolas cross 0.13 eV up, which is the classical barrier to capture without light. Any error in HSE06's gap passes into these energies. This capture is at the level (0/−1), 1.36 eV above the valence-band top and 0.97 eV below the conduction-band bottom. That isn't among the levels above, since the state at a charge of 0 misses being stable by 0.40 eV where it comes nearest. In that state, with one unpaired electron and 38% of the atoms' spin on one Hg, it has 3 Mg at 2.12 Å, where Se had 3 Mg at 2.56 Å and 1 Hg at 2.67 Å (of which 1 Hg is now 3.15 Å away), and lies 0.7 Å off the site. Stiff modes rule the phonons' mean energy, and far softer ones the atoms' motion, so that Huang–Rhys factor can't be trusted. In our tests in GaN, this method's emission peaks were 0.15 to 0.9 eV too low.", "Another form of this crystal is 1 meV per atom lower, so this one may be unstable to a distortion that this supercell can't hold."], "on_the_method": {"known_error": "Twenty donors' levels were 0.15 eV from measured ones on average, but the seven deeper than 0.1 eV were 0.4 off and the worst 1.4; formation energies were 0.5 eV off for Schottky and Frenkel pairs, nearly all in halides, and a like calculation of neutral oxygen vacancies was 0.8 eV off."}}, "run_times": {"this_property": ["Our DFT code, r²SCAN single point, 2 runs (8 atoms): 7 s (54 k-points) and 8 s (256 k-points) on 4 vCPUs.", "Our DFT code, r²SCAN single point with band energies, 2 runs (8 atoms, 54 k-points): 6 s (bands at 2 k-points) and 9 s (bands at 19 k-points) on 4 vCPUs.", "Our DFT code, HSE06 single point (8 atoms, 54 k-points): 16 s on 16 vCPUs (AMD EPYC).", "Our DFT code, r²SCAN single point with band energies (8 atoms, 5×5×5 k-mesh, bands at 4 k-points): 8 s on 4 vCPUs (Intel Xeon 6975P-C).", "Our DFT code, r²SCAN DFPT Γ-point phonons, permittivity and Born charges with their ground state (8 atoms, 5×5×5 k-mesh, further k-points of its own for the field's response): 93 s on 4 vCPUs (Intel Xeon 6975P-C).", "pydefect, finite-size charge corrections, 16 runs: 2 to 3 s each on 4 vCPUs (AMD EPYC), summing to 46 s.", "Its runs, timed or not, include those on the perfect crystal, and any on an element, but not those behind its hull of competing phases."]}}